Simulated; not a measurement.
{"formula": "Cs2WS4", "space_group": "Pnma", "property": "surface energy and band edges", "of": {"face": "(1 0 0)", "termination": "CsS, with CsS2 at 1.27 Å beneath it as cut"}, "method": {"name": "r²SCAN+rVV10 on a slab, with HSE06 for the band edges that are marked so", "program": "dft", "known_error": "In our tests on ten faces, ionisation energies were on average 0.4 eV off in HSE06 and 0.8 in r²SCAN, and up to 1.1 and 1.7 too low (MgO), and seven faces' affinities 0.3 and 0.4 eV off on average, and up to 0.9 and 1.2; the surface energy is untested."}, "notes": ["The band edges are the crystal's own, and leave out the face's states in the gap.", "The cut breaks 15.2 Cs–S (3.44 to 3.74 Å) bonds per nm², for the two new faces together.", "The slab is bare and stoichiometric. A learned potential (PET-OMat) chose its cut and starting positions, from which r²SCAN+rVV10 relaxed it, with its middle held. A reconstruction may have been missed.", "The values leave out spin–orbit coupling.", "The remaining notes are on the crystal's structure and ground state.", "The gap in r²SCAN+rVV10 is typically 20 to 30% too narrow, by our tests."], "values": {"surface_energy_J_per_m2": 0.26, "ionisation_energy_eV": 5.32, "electron_affinity_eV": 2.91, "ionisation_energy_hse06_eV": 5.66, "electron_affinity_hse06_eV": 2.65, "gap_at_face_eV": 2.29, "filled_surface_states_above_valence_top_eV": 0.12, "tensile_surface_stress_averaged_over_directions_N_per_m": 0.2, "outer_atoms_move_out_from_slab_middle_A": {"S": -0.02, "Cs": -0.11}}, "structure": {"cell": {"a": 10.023, "b": 7.22, "c": 12.746}, "sites": [["Cs", "4c", 0.0371, 0.25, 0.1687], ["Cs", "4c", 0.3409, 0.25, 0.8964], ["W", "4c", 0.2512, 0.25, 0.5784], ["S", "4c", 0.2085, 0.25, 0.4098], ["S", "4c", 0.4677, 0.25, 0.6066], ["S", "8d", 0.1618, 0.0034, 0.6492]], "relaxed_in": "r²SCAN+rVV10", "starting_structure": "a measured one from the Crystallography Open Database", "slab": {"atoms": 84, "thickness_A": 30.1, "surface_cell": {"a": 7.22, "b": 12.75, "gamma": 90.0}}}, "ground_state": {"method": "r²SCAN+rVV10", "program": "dft", "energy_above_hull_meV_per_atom": 0, "magnetic_order": "none"}, "notes_on_the_results": {"notes": ["Another cut of this face gives 0.33 J/m²."]}, "run_times": {"this_property": ["The learned potential PET-OMat, first guess at the structure, which DFT may not use (28 atoms): 10 s on 4 vCPUs (AMD EPYC).", "The learned potential PET-OMat, screening and relaxations of candidate slabs, 3 runs (at most 128 atoms): from 82 s (1 face) to 9.6 min (13 faces) on 16 vCPUs, summing to 13 min.", "r²SCAN+rVV10 relaxation in a fixed cell (28 atoms, 6 k-points, cell with vacuum, 6 steps): 95 s on 4 vCPUs (Intel Xeon 6975P-C).", "r²SCAN+rVV10 relaxation in a fixed cell, 9 runs (cell with vacuum): from 40 s (56 atoms, 3 k-points, 5 steps) to 94 s (84 atoms, 6 k-points, 5 steps) on 16 vCPUs (AMD EPYC), summing to 8.7 min.", "r²SCAN+rVV10 single point, 4 runs (28 atoms): from 26 s (4 k-points, cell with vacuum) to 58 s (6 k-points, cell with vacuum) on 4 vCPUs, summing to 2.4 min.", "r²SCAN+rVV10 single point, 14 runs: from 12 s (28 atoms, 24 k-points) to 62 s (84 atoms, 6 k-points, cell with vacuum) on 16 vCPUs (AMD EPYC), summing to 7.2 min.", "r²SCAN+rVV10 single point with band energies, 6 runs: from 12 s (28 atoms, 18 k-points, bands at 1 k-point) to 2.2 min (84 atoms, 6 k-points, bands at 14 k-points, cell with vacuum) on 16 vCPUs (AMD EPYC), summing to 8.9 min.", "r²SCAN+rVV10 single point with band energies (28 atoms, 12 k-points, bands at 1 k-point): 25 s on 4 vCPUs (AMD EPYC).", "HSE06 single point with band energies (28 atoms, 8 k-points, bands at 1 k-point): 24 s on 32 vCPUs (AMD EPYC).", "HSE06 single point, 5 runs (cell with vacuum): from 39 s (28 atoms, 4 k-points) to 1.7 min (56 atoms, 2 k-points) on 16 vCPUs (AMD EPYC), summing to 5.4 min.", "Together these used 12 vCPU-hours.", "These runs were for 5 cuts of its faces together."]}}